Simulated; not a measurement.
{"formula": "Ni2Pd3Cu3", "space_group": "Immm", "property": "plasma frequency and Fermi velocity", "method": {"name": "r²SCAN", "program": "The DFT code and BoltzTraP2 26.3.1", "known_error": "In our tests on 28 metals, its plasma frequencies missed the measured ones by 13% in the median and were mostly too high, most of all in the magnets Fe and FeSn, at 1.7 and 2.6 times the measured."}, "notes": ["BoltzTraP2 interpolated the bands from 2312 irreducible k-points. The sums over the Fermi surface are at 300 K, without spin–orbit coupling. The plasma frequency is Drude's, unscreened. All electrons are taken to have one mean free path λ, which isn't calculated. Correlations that make electrons heavier are left out.", "These are the figures of the magnetic order that is given, and can change much with that order.", "The remaining notes are on the crystal's structure and ground state.", "r²SCAN can give a metal moments that are too large, or that the real one lacks, and can choose the wrong order."], "structure": {"cell": {"a": 3.543, "b": 3.794, "c": 15.052}, "sites": [["Ni", "4i", 0, 0, 0.2496], ["Pd", "2a", 0, 0, 0], ["Pd", "4j", 0.5, 0, 0.369], ["Cu", "2c", 0.5, 0.5, 0], ["Cu", "4j", 0.5, 0, 0.1307]], "relaxed_in": "r²SCAN", "starting_structure": "a calculated one from the Alexandria database"}, "values": {"plasma_frequency_eV": 4.99, "rms_fermi_velocity_1e5_m_per_s": 4.14, "resistivity_times_mean_free_path_1e-16_ohm_m2": 11.0, "lowest_plasma_frequency_eV": 4.64, "highest_plasma_frequency_eV": 5.57, "resistivity_times_mean_free_path_along_best_axis_1e-16_ohm_m2": 9.36, "resistivity_times_mean_free_path_along_worst_axis_1e-16_ohm_m2": 13.5, "spin_polarisation_of_current_percent": 37}, "ground_state": {"method": "r²SCAN", "program": "dft", "energy_above_hull_meV_per_atom": 66, "magnetic_order": "ferromagnetic"}, "notes_on_the_results": {"notes": ["The plasma frequency is 5.57 eV along a, 4.69 along b and 4.64 along c, with a root mean square of 4.99.", "The resistivity times λ is 9.36 × 10⁻¹⁶ Ω m² along a, 10.8 along b and 13.5 along c, with a harmonic mean of 11.0.", "The mean plasma frequency is 4.13 eV for the majority spin and 2.80 eV for the minority spin, which add in squares. In these sums the two spins have 0.11 and 0.59 states per eV and atom, with root-mean-square velocities of 8.64 and 2.53 × 10⁵ m/s. With one relaxation time, the current's spin polarisation is 37%, in favour of the majority spin."]}, "run_times": {"this_property": ["r²SCAN single point with band energies, 12 runs (8 atoms, 1,152 k-points, spin-polarised): from 23 s (bands at 320 k-points) to 47 s (bands at 462 k-points) on 16 vCPUs (AMD EPYC), summing to 6.2 min.", "BoltzTraP2, band interpolation and Boltzmann transport, 4 runs (8 atoms): from 30 s (16 bands, 128 irreducible k-points) to 70 s (17 bands, 2,312 irreducible k-points) on 4 vCPUs, summing to 2.9 min.", "Together these used 1.8 vCPU-hours."]}}